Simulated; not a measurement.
{"formula": "ZnSnAs2", "space_group": "I-42d", "property": "an insulator's quasiparticle gap, as photoemission measures it", "method": {"name": "G₀W₀, starting from the crystal as relaxed in r²SCAN+rVV10", "program": "dft", "settings": {"start": "PBE"}, "in_general": "One step of many-body perturbation theory corrects a starting functional's band edges for screened exchange and correlation. Excitons, phonons and spin–orbit coupling, which usually lower absorption edges, are left out. Started from r²SCAN it averaged 0.1 eV above 24 simple solids' measured gaps, and started from HSE06 0.3, scattering by 0.2. From r²SCAN, shallow filled d levels left gaps too narrow, by 1.4 eV in CuCl and 0.5 in ZnO, probably partly because our basis is incomplete. The DFT code calculates the quasiparticle levels. Our own scripts extrapolate them in plane waves and k-points, interpolate the corrections onto the crystal's denser bands, and for heavy atoms may estimate spin–orbit coupling from its effect in r²SCAN."}, "structure": {"cell": {"a": 5.84, "c": 11.715}, "sites": [["Zn", "4a", 0, 0, 0], ["Sn", "4b", 0, 0, 0.5], ["As", "8d", 0.2262, 0.25, 0.125]], "relaxed_in": "r²SCAN+rVV10", "starting_structure": "a measured one from the Crystallography Open Database"}, "values": {"band_gap_by_G₀W₀_from_PBE_in_eV": null, "least_direct_gap_by_G₀W₀_from_PBE_in_eV": null, "excess_of_the_least_direct_gap_over_the_band_gap_by_G₀W₀_from_PBE_in_eV": null}, "notes_on_the_results": {"notes": ["G₀W₀ from PBE: no result, since PBE leaves this crystal with no gap, or one under 0.1 eV, and so would screen it as a metal."]}, "run_times": {"this_calculation": ["PBE ground state for G₀W₀, with its SCF unconverged (8 atoms, 32 k-points): 27 s on 4 vCPUs (AMD EPYC).", "G₀W₀@PBE quasiparticle energies with their ground state (8 atoms, 75 k-points, 510 bands, 100 eV screening cutoff): 5.3 min on 16 vCPUs (AMD EPYC).", "Together these used 87 vCPU-minutes."]}}